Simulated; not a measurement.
{"material": "amorphous Si₅₈Ca₁₆Ti₁₅B₁₁ oxide", "nominal_atomic_percent": {"B": 3.95, "Ca": 5.75, "O": 64.09, "Si": 20.83, "Ti": 5.39}, "how_its_cells_were_made": "The learned potential PET-MAD-S 1.6 cooled 6 melts of about 101 atoms (starting temperature 4100 to 4300 K) at 110 to 120 K/ps, with its pressure corrected to DFT's, to 45% of their starting temperature, and then to 300 K in a few ps. VASP, in r²SCAN+rVV10 without spin, then relaxed each glass's atoms and volume at 0 K. Springs kept the hot anions from pairing. So fast a quench leaves more disorder than a real glass has, and the composition may really crystallise or unmix.", "cell": "Number 5 of 6. One cell's values scatter about the glass's.", "atoms_in_the_cell": {"B": 4, "Ca": 6, "O": 64, "Si": 21, "Ti": 5}, "structure": {"method": "A learned potential's quench, last relaxed in r²SCAN+rVV10 by our DFT code.", "cubic_cell_side_angstrom": 11.16, "positions_angstrom": {"B": [[9.34, 8.35, 6.64], [0.94, 4.2, 7.33], [4.55, 10.06, 10.37], [9.95, 4.85, 8.27]], "Ca": [[10.1, 2.88, 5.55], [0.57, 11.14, 3.49], [3.32, 4.38, 5.2], [4.52, 5.79, 0.94], [2.35, 1.37, 6.95], [8.58, 5.06, 2.21]], "O": [[3.27, 10.54, 10.61], [8.04, 11.11, 10.91], [1.69, 2.99, 11.03], [2.33, 6.0, 4.24], [5.79, 9.64, 3.59], [3.5, 3.88, 1.36], [7.98, 2.68, 0.78], [7.74, 10.83, 4.9], [7.29, 10.98, 2.15], [4.79, 7.49, 7.31], [8.33, 7.5, 6.21], [3.02, 7.34, 9.18], [2.85, 7.83, 0.52], [1.73, 8.24, 2.93], [10.26, 1.49, 1.52], [3.39, 2.69, 8.9], [9.97, 8.13, 7.86], [10.16, 0.72, 4.85], [10.77, 4.58, 7.18], [7.43, 8.7, 0.71], [9.0, 0.4, 7.22], [5.53, 10.37, 0.13], [3.78, 8.82, 4.97], [6.18, 5.3, 6.36], [3.76, 4.8, 10.13], [9.5, 7.13, 1.25], [1.3, 6.0, 10.89], [9.7, 9.42, 5.87], [1.72, 0.65, 1.61], [2.93, 9.37, 7.38], [5.8, 1.07, 3.89], [5.98, 7.35, 4.79], [9.75, 1.56, 9.61], [7.96, 3.24, 5.92], [1.59, 3.6, 6.34], [9.52, 8.87, 10.33], [0.93, 2.77, 2.94], [4.8, 9.29, 9.28], [0.15, 1.66, 7.48], [3.87, 1.43, 0.93], [4.35, 7.65, 2.66], [3.57, 2.43, 3.62], [3.96, 5.03, 7.48], [7.73, 5.48, 4.42], [10.88, 10.5, 8.75], [8.21, 7.89, 3.58], [6.56, 4.88, 1.05], [8.11, 6.66, 10.3], [1.99, 10.81, 5.37], [1.58, 4.57, 8.52], [1.37, 8.18, 5.53], [9.6, 3.44, 3.35], [10.93, 6.9, 3.89], [10.33, 4.55, 9.53], [4.27, 2.12, 6.01], [10.35, 9.64, 2.61], [10.63, 4.11, 1.09], [8.74, 5.43, 8.01], [5.57, 2.81, 10.78], [0.78, 8.36, 9.78], [7.59, 4.09, 9.87], [3.44, 9.99, 1.97], [5.71, 3.66, 4.43], [6.17, 5.99, 8.84]], "Si": [[3.04, 0.03, 0.95], [10.24, 0.78, 8.24], [3.86, 8.4, 8.28], [6.72, 10.94, 3.67], [9.16, 10.97, 5.69], [8.66, 7.85, 0.05], [7.68, 5.55, 9.24], [1.91, 7.39, 10.37], [1.33, 7.21, 4.2], [4.91, 2.2, 4.57], [6.86, 3.63, 0.08], [10.62, 2.92, 2.25], [7.05, 10.28, 0.71], [3.03, 8.44, 2.03], [6.97, 4.28, 5.33], [5.31, 5.97, 7.49], [10.58, 8.97, 9.12], [3.19, 4.29, 8.71], [4.99, 8.36, 4.05], [7.59, 7.08, 4.82], [2.47, 9.36, 5.79]], "Ti": [[2.57, 2.48, 2.11], [9.89, 8.05, 2.86], [3.77, 2.92, 10.8], [0.54, 4.34, 10.74], [9.08, 1.38, 0.11]]}}, "density": {"method": "The volume that VASP's r²SCAN+rVV10 gave after the learned potential's quench.", "known_error": "It was 4% from the measured density (root mean square) in 45 oxide glasses and dense films.", "g_per_cm3": 2.55}, "thermal_conductivity": {"method": "Calculated by the harmonic theory of Allen and Feldman, in r²SCAN+rVV10 without spin, by our plane-wave PAW DFT code. That relaxed the cell's atoms again at its volume, to 0.003 eV/Å, and found its force constants by perturbation theory, at 500 eV and Γ. They were interpolated to 4×4×4 wavevectors, with the long-ranged forces of the Born charges. A mode's diffusivity sums its couplings to the others by the heat flux, and we gave that sum's delta function a Gaussian's standard deviation of 1.4 meV, which is four spacings of the lower half of the modes. The modes have Bose–Einstein statistics, and the structure is frozen at every temperature. Anharmonicity, the long free paths of sound waves, any electrons' heat and a film's interfaces are left out.", "known_error": "It usually reads low, and it failed its check on films. For about 55 bulk oxide glasses at room temperature, it gave a median 0.8 of the measured value, and 0.65 to 1.1 for eight in ten. About a quarter of those were measured as diffusivities, which we multiplied by our own heat capacities. For 19 oxide and nitride films the median was 0.8 too, but that range was 0.5 to 1.6, and it predicted the changes between one laboratory's films no better than assuming none. In–Zn and In–Ga–Zn oxides read 0.45 to 0.75, and no oxide of Hf or Zr could be checked. Other temperatures are nearly unchecked, and the cold values can be much lower still, as Si₃N₄'s was at 100 K.", "cautions": ["Some of these results are doubtful; see the notes after them."], "at_300_k_w_per_m_k": 0.873, "along_x_y_and_z_at_300_k_w_per_m_k": [0.927, 0.768, 0.924], "by_temperature_w_per_m_k": {"100 K": 0.477, "150 K": 0.636, "200 K": 0.742, "250 K": 0.818, "300 K": 0.873, "400 K": 0.947, "500 K": 0.994, "600 K": 1.02}, "notes_on_the_results": {"cautions": ["In this cell, some interpolated modes away from Γ are imaginary, and are left out."]}}, "dielectric_response": {"method": "Perturbation theory in r²SCAN+rVV10 by our DFT code, on a shifted 2×2×2 mesh, with the ions' part from the harmonic modes at Γ. One soft mode can dominate that part in a cell.", "known_error": "These weren't themselves checked against measurements. In 356 oxide cells both constants were a median 2% above those of a method in VASP, whose static constant erred by about 25% against measured oxides. That one was 1.6 to 1.8 times too high for five of nine films with much La or Zr, and only 0.4 to 0.6 of the four highest measured constants, those of Nb₂O₅, SrTa₂O₆, LaLuO₃ and a bismuth borate.", "electronic_dielectric_constant": 2.61, "static_dielectric_constant": 7.26, "mean_born_charges_e": {"B": 2.32, "Ca": 2.43, "O": -1.77, "Si": 3.35, "Ti": 3.82}}, "run_times": ["r²SCAN+rVV10 relaxation, perturbation theory with a field and Allen–Feldman sums in our DFT code (100 atoms): 418 s on 16 vCPUs (AMD EPYC)."]}